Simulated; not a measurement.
{"formula": "KMgCl3", "space_group": "P4/mbm", "property": "electric field gradients and quadrupole couplings", "method": {"name": "r²SCAN", "program": "dft", "known_error": "In our tests on 74 crystals, 83 quadrupole couplings of various elements lay typically 10% from the measured ones, and within 25% four times in five, though small ones can be far off."}, "notes": ["The gradients are for atoms at rest. Vzz is the tensor's principal value of largest size. A coupling is the size of eQVzz/h, for the isotope's tabulated quadrupole moment Q (Stone, IAEA, INDC(NDS)-0833, 2021). A site's number counts its element's sites in the structure's order.", "The remaining notes are on the crystal's structure and ground state.", "The gap of a halide in r²SCAN is typically 25 to 35% too narrow, by our tests."], "caution": "The crystal's structure or ground state is in some doubt; see the notes after the results.", "structure": {"cell": {"a": 6.912, "c": 5.058}, "sites": [["K", "2c", 0, 0.5, 0.5], ["Mg", "2a", 0, 0, 0], ["Cl", "2b", 0, 0, 0.5], ["Cl", "4g", 0.2006, 0.7006, 0]], "relaxed_in": "r²SCAN", "starting_structure": "a calculated one from the Materials Cloud three-dimensional crystals database, as copied in the data set Massive Atomic Diversity"}, "values": {"sites": {"K": {"Vzz_1e21_V_per_m2": 1.45, "asymmetry": 0.31, "isotope": "39K", "quadrupole_coupling_size_MHz": 2.11, "highest_NQR_line_MHz": 1.07}, "Mg": {"Vzz_1e21_V_per_m2": 0.32, "asymmetry": 0.0, "isotope": "25Mg", "quadrupole_coupling_size_MHz": 1.56, "highest_NQR_line_MHz": 0.467}, "Cl1": {"Vzz_1e21_V_per_m2": 7.83, "asymmetry": 0.0, "Vzz_axis": "along c (towards a neighbouring Mg)", "isotope": "35Cl", "quadrupole_coupling_size_MHz": 15.5, "highest_NQR_line_MHz": 7.74}, "Cl2": {"Vzz_1e21_V_per_m2": 8.05, "asymmetry": 0.05, "Vzz_axis": "at right angles to c (towards a neighbouring Mg)", "isotope": "35Cl", "quadrupole_coupling_size_MHz": 15.9, "highest_NQR_line_MHz": 7.95}}}, "ground_state": {"method": "r²SCAN", "program": "dft", "energy_above_hull_meV_per_atom": 13, "magnetic_order": "none"}, "notes_on_the_results": {"notes": ["By Löwdin's projections, Cl1's p orbital along the axis of Vzz holds 1.87 electrons, and the two across it 1.96 each on average; Cl2's p orbital along the axis of Vzz holds 1.87 electrons, and the two across it 1.96 each on average. These counts move charge from anions to cations, so they compare only between sites with like neighbours, and to about 0.03 electron. In our tests an imbalance of under 0.2 electron followed the gradient poorly.", "The remaining notes are on the crystal's structure and ground state.", "The crystal lies 13 meV per atom above another structure of this formula, one from Alexandria in space group Pnma."]}, "run_times": {"this_property": ["r²SCAN single point with electric field gradients (10 atoms, 160 k-points): 8 s on 4 vCPUs (AMD EPYC).", "r²SCAN single point (10 atoms, 160 k-points): 10 s on 4 vCPUs (AMD EPYC).", "Together these used 72 vCPU-seconds."]}}